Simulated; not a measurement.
{"formula": "La3ZnIn", "space_group": "Cmcm", "property": "Bader charges", "method": {"name": "r²SCAN, with Bader's analysis of the density", "program": "our DFT code", "known_error": "In our tests on over 100 crystals, our DFT code's and VASP's mean charges of an element differed by 0.01 e in the median, and by about 0.3 e at most, in perchlorates, where our DFT code's match a calculation with all the electrons."}, "notes": ["Sites are numbered by element in the order of the structure's list, and are given only where an element's atoms differ by 0.05 e or more.", "A Bader charge is not an oxidation state: in a salt it's usually smaller, and in an alloy it also counts how the atoms share the space.", "Our own script averages the atoms' charges, and gives any maximum of the density on a bond between two like atoms of a non-metal or metalloid to those atoms.", "Electrons between the atoms, as in an electride, count as an atom's unless the density has a maximum there.", "The remaining notes are on the crystal's structure and ground state.", "r²SCAN can give a metal moments that are too large, or that the real one lacks, and can choose the wrong order."], "caution": "The crystal's structure or ground state is in some doubt; see the notes after the results.", "values": {"mean_charges_e": {"La": 0.85, "Zn": -1.05, "In": -1.5}, "charges_of_unlike_sites_e": {"La1": 0.68, "La2": 1.15, "La3": 0.71}, "mean_basin_volumes_Å3": {"La": 29.7, "Zn": 29.2, "In": 36.8}}, "structure": {"cell": {"a": 5.567, "b": 20.016, "c": 5.562}, "sites": [["La", "4c", 0, 0.0636, 0.25], ["La", "4c", 0, 0.2494, 0.25], ["La", "4c", 0, 0.4349, 0.25], ["Zn", "4c", 0, 0.651, 0.25], ["In", "4c", 0, 0.8446, 0.25]], "relaxed_in": "r²SCAN", "starting_structure": "a calculated one from the Alexandria database"}, "ground_state": {"method": "r²SCAN", "program": "our DFT code", "energy_above_hull_meV_per_atom": 49, "magnetic_order": "ferromagnetic", "kind_of_order_is_decided_in_this_method": false}, "notes_on_the_results": {"notes": ["The remaining notes are on the crystal's structure and ground state.", "The magnetic order is undecided, since the lowest states are too close to rank with confidence."]}, "run_times": {"this_property": ["Our DFT code, r²SCAN single point with Bader charges (10 atoms, 320 k-points, spin-polarised): 74 s on 16 vCPUs (AMD EPYC)."]}}